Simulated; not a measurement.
{"formula": "BaSrSeS", "space_group": "R3m", "property": "large polarons", "method": {"name": "r²SCAN+rVV10, by Fröhlich's model and Feynman's solution of it, from the band masses, the Born charges and the vibrations at Γ, with the response to a field in r²SCAN", "program": "dft", "known_error": "In our tests on six simple semiconductors and halides, the electrons' coupling lay within 20% of the value that follows from measurements in five (listed by Devreese, arXiv:cond-mat/0004497) and was half of it in CuCl (whose measured phonon we took from memory), and holes, edges of d or f bands and compounds of Pb, Bi or Po weren't tested."}, "notes": ["Spin–orbit coupling is left out. Where an edge is made of the levels of Se, other than s levels, it can change that carrier's mass severalfold, and the other values change with the mass.", "Masses are in electron masses, at the polar phonons' energy from each band edge, and α is the Fröhlich coupling. The model leaves out short-range forces, which can trap a carrier whatever its α.", "Here k is in the reciprocal vectors of the cell that is given.", "The remaining notes are on the crystal's structure and ground state.", "The gap in r²SCAN+rVV10 is typically 20 to 30% too narrow, by our tests."], "structure": {"cell": {"a": 4.46, "c": 21.925}, "sites": [["Ba", "3a", 0, 0, 0], ["Sr", "3a", 0, 0, 0.4946], ["Se", "3a", 0, 0, 0.2424], ["S", "3a", 0, 0, 0.7516]], "relaxed_in": "r²SCAN+rVV10", "starting_structure": "a calculated one from the Alexandria database"}, "values": {"electron_frohlich_coupling": 1.92, "electron_polaron_binding_meV": 56, "electron_polaron_mass_m_e": 0.63, "hole_frohlich_coupling": 2.52, "hole_polaron_binding_meV": 74, "hole_polaron_mass_m_e": 1.4, "mean_longitudinal_polar_phonon_meV": 28}, "ground_state": {"method": "r²SCAN+rVV10", "program": "dft", "energy_above_hull_meV_per_atom": 29, "magnetic_order": "none"}, "notes_on_the_results": {"notes": ["ε∞ is 4.60 and ε₀ is 11.3, and 1/ε∞ − 1/ε₀, as a mean over directions, is 0.129. The longitudinal polar modes that screen most lie between 22 and 31 meV.", "Electrons, at the zone-boundary point k = (0, 0.5, 1): the conductivity mass is 0.42, and α uses ⟨√m⟩² = 0.46. Summed over the polar modes, α is 1.92, and with a mean phonon of 28 meV the length √(ħ/2mω) is 17.1 Å. The polaron is bound by 55.8 meV, and its mass is 0.63. With the band's anisotropy, the coupling is taken to add to the polaron's mass as α = 2.14 would in a round band. By direction and band, the masses run from about 0.31 to 1.2 or more, so one mass stands for them only roughly.", "Holes, at Γ: the conductivity mass is 0.82, and α uses ⟨√m⟩² = 0.79, over 3 bands. Summed over the polar modes, α is 2.52, and with a mean phonon of 28 meV the length √(ħ/2mω) is 13.0 Å. The polaron is bound by 74.0 meV, and its mass is 1.4. The bands' mixing, which is left out, would make the polaron heavier. By direction and band, the masses run from about 0.29 to 1.7 or more, so one mass stands for them only roughly."]}, "run_times": {"this_property": ["r²SCAN+rVV10 finite-difference Γ-point phonons with their ground state (4 atoms, 108 k-points): 10 s on 16 vCPUs (AMD EPYC).", "r²SCAN DFPT permittivity and Born charges with their ground state (4 atoms, 108 k-points, further k-points of its own for the field's response): 37 s on 4 vCPUs (Intel Xeon).", "r²SCAN+rVV10 single point with band energies, 2 runs (4 atoms, 108 k-points): 18 s (bands at 98 k-points) and 18 s (bands at 56 k-points) on 4 vCPUs (Intel Xeon).", "Together these used 7.5 vCPU-minutes."]}}